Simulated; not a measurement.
{"formula": "K4Pu3ZrSe8", "space_group": "R-3m", "property": "magnetic ground state among collinear orders", "method": {"name": "r²SCAN+rVV10", "program": "dft", "known_error": "On compounds of Ce, Yb and the actinides in our tests, it told rightly whether a magnet has a net moment or is an antiferromagnet in 29 of 41, and gave moments to 30 of 43 that have no magnetic order."}, "notes": ["The moments are spins alone, and a site's is that within a sphere whose radius is about 0.4 of its atom's shortest bond.", "A label such as Se1 counts that element's sites, in the structure's order.", "The values with spin–orbit coupling rest on a further run, with no atom moved and the spins started along c. All the others leave it out. A small change in an actinide's spin doesn't show that the coupling matters little.", "The polarisation is averaged over about 0.1 eV.", "A partly filled 5f shell has several states in r²SCAN, and a calculation can end in one that is up to 0.1 eV per atom above the lowest, with another gap and another ranking of the magnetic orders. In our tests, r²SCAN's volumes for metals with moments on plutonium ran from 6% too small to 10% too large.", "The moments on plutonium are the spins alone, without the orbital moment, which opposes the spin and is usually as large or larger. The real moments on plutonium, and their order, may be quite different, and in many such metals they vanish. With five 5f electrons plutonium's real moment is about 1 μB at most, and with six it is zero, so a larger spin here doesn't mean a larger real moment.", "r²SCAN+rVV10 can give a metal moments that are too large, or that the real one lacks, and can choose the wrong order."], "caution": "Some of these results are doubtful; see the notes after them.", "values": {"magnetic_order": "ferromagnetic", "kind_of_order_is_decided_in_this_method": false, "net_moment_μB_per_formula_unit": 16.0, "magnetisation_T": 0.4, "site_moments_μB": {"Pu": 4.97, "Zr": 0.21, "Se1": -0.07, "Se2": -0.05}, "spin_polarisation_at_fermi_level_percent": 100, "whole_band_gap_of_the_insulating_spin_eV": 2.33, "with_spin_orbit": {"sizes_of_spin_moments_μB": {"Pu": 4.75, "Zr": 0.28}, "net_spin_moment_μB_per_formula_unit": 15.55}, "without_it_on_the_same_k_points": {"sizes_of_spin_moments_μB": {"Pu": 4.97, "Zr": 0.21}, "net_spin_moment_μB_per_formula_unit": 16.0}, "list_of_orders": [{"order": "parallel spins", "energy_meV_per_magnetic_atom": 0}, {"order": "spins opposed in none of the Pu–Pu pairs at 4.22 Å and all at 7.91 Å", "energy_meV_per_magnetic_atom": 0.8}, {"order": "spins opposed in 1/3 of the Pu–Pu pairs at 4.22 Å and 2/3 at 7.91 Å", "energy_meV_per_magnetic_atom": 22}, {"order": "spins opposed in 1/3 of the Pu–Pu pairs at 4.22 Å and 5/6 at 7.91 Å", "energy_meV_per_magnetic_atom": 22}]}, "structure": {"cell": {"a": 8.433, "c": 22.571}, "sites": [["K", "3a", 0, 0, 0], ["K", "9e", 0.5, 0, 0], ["Pu", "9d", 0.5, 0, 0.5], ["Zr", "3b", 0, 0, 0.5], ["Se", "6c", 0, 0, 0.2386], ["Se", "18h", 0.1564, 0.8436, 0.5684]], "relaxed_in": "r²SCAN+rVV10", "starting_structure": "a calculated one from the Alexandria database"}, "ground_state": {"method": "r²SCAN+rVV10", "program": "dft", "energy_above_hull_meV_per_atom": 11}, "notes_on_the_results": {"notes": ["By their coarse meshes of k-points, the list's energies can be several meV off.", "The magnetic order is undecided, since the lowest states are too close to rank with confidence. One of them has opposed spins and no net moment, and the values are for another.", "This is the lowest state found from six collinear starts. The list's distances and energies, per Pu, are from rougher runs with fewer k-points, on the structure relaxed from parallel spins. With the full k-points, and relaxed only where that promised a gain, the best other state lies 3.5 meV per Pu higher. The list leaves out further states, from +28 up.", "It is a half-metal, with its gap in the minority spin. DFT can miss strong correlation in the 5f bands of plutonium, so the real states at the Fermi level may be quite different.", "Spin–orbit coupling takes the ground state's density of states at the Fermi level from 0.55 to 0.85 per eV per atom. So large a change may come from a sharp peak, and is then unreliable."]}}